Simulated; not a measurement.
{"material": "amorphous Ge₃₅Se₄₈Te₁₇", "nominal_atomic_percent": {"Ge": 35.0, "Se": 48.0, "Te": 17.0}, "how_its_cells_were_made": "A learned potential (a NEP) cooled 6 melts of about 100 atoms (starting temperature 1200 K) at 0.7 K/ps, under 0.3 GPa, and another, PET-MAD, annealed them. VASP, in r²SCAN+rVV10 without spin, then relaxed each glass's atoms and volume at 0 K. The melts were cooled under a load, which was chosen to bring six trial glasses near their measured densities. So fast a quench leaves more disorder than a real glass has, and the composition may really crystallise or unmix.", "cell": "Number 4 of 6. One cell's values scatter about the glass's.", "atoms_in_the_cell": {"Ge": 35, "Se": 48, "Te": 17}, "structure": {"method": "A learned potential's quench, last relaxed in r²SCAN+rVV10 by our DFT code.", "cubic_cell_side_angstrom": 14.393, "positions_angstrom": {"Ge": [[9.3, 8.61, 8.51], [10.55, 3.0, 1.98], [11.35, 9.97, 13.98], [13.94, 7.36, 13.72], [8.69, 11.79, 1.1], [7.89, 0.44, 1.92], [2.51, 5.25, 7.19], [11.31, 14.33, 0.39], [11.54, 8.18, 10.75], [1.71, 1.05, 13.35], [0.94, 11.08, 7.77], [2.13, 8.93, 10.9], [8.26, 1.86, 10.41], [2.82, 14.28, 7.89], [6.44, 4.89, 13.69], [12.82, 12.57, 1.61], [11.75, 1.87, 8.01], [4.02, 12.68, 4.98], [13.31, 11.63, 5.4], [4.82, 10.33, 11.58], [10.26, 5.98, 13.89], [3.66, 7.15, 4.38], [6.23, 5.99, 6.98], [4.32, 0.18, 1.53], [9.61, 11.55, 5.7], [8.92, 11.0, 7.96], [10.17, 14.3, 7.97], [2.81, 4.15, 14.36], [5.02, 7.59, 14.07], [11.04, 4.63, 5.53], [5.32, 1.51, 12.17], [7.96, 4.81, 4.13], [4.45, 2.66, 9.99], [0.82, 2.69, 7.64], [1.15, 6.38, 2.13]], "Se": [[10.78, 5.37, 1.7], [2.09, 7.34, 6.14], [2.56, 3.13, 6.08], [7.59, 6.95, 8.71], [9.25, 8.72, 10.91], [13.4, 1.88, 6.27], [13.46, 12.53, 7.6], [9.8, 11.68, 13.4], [4.42, 5.63, 8.52], [10.31, 13.81, 5.68], [1.18, 0.99, 9.25], [10.64, 3.98, 7.81], [9.67, 6.47, 5.16], [13.52, 13.33, 3.79], [10.21, 12.37, 9.43], [0.24, 5.05, 0.45], [6.04, 14.18, 5.34], [0.48, 9.13, 9.19], [6.77, 3.68, 10.16], [4.33, 8.59, 10.05], [6.86, 3.9, 6.18], [2.9, 12.02, 8.67], [0.88, 10.27, 5.53], [6.38, 6.36, 1.19], [12.65, 1.67, 10.2], [9.64, 8.27, 14.08], [5.01, 6.1, 12.23], [6.72, 13.11, 0.72], [2.56, 10.87, 12.17], [1.55, 7.03, 12.25], [11.44, 10.15, 5.07], [8.07, 0.92, 8.24], [12.09, 10.25, 1.82], [9.84, 13.48, 2.47], [8.57, 4.93, 12.56], [2.23, 14.31, 5.63], [3.34, 12.68, 2.62], [5.91, 7.44, 5.09], [3.6, 9.12, 3.0], [5.42, 2.83, 14.3], [4.92, 0.7, 8.53], [9.81, 2.88, 4.31], [12.49, 1.76, 1.69], [8.77, 2.26, 0.61], [0.67, 4.84, 8.67], [7.53, 0.5, 12.21], [5.98, 9.69, 13.59], [2.98, 5.22, 3.17]], "Te": [[1.77, 3.22, 12.04], [13.03, 9.98, 11.96], [6.26, 1.61, 3.63], [2.58, 8.34, 0.77], [8.34, 9.55, 2.4], [3.83, 13.88, 13.13], [11.8, 7.89, 8.21], [0.55, 12.08, 0.17], [13.61, 7.37, 3.55], [6.33, 11.23, 7.98], [13.55, 4.85, 4.82], [6.34, 12.16, 10.57], [12.24, 5.89, 12.11], [14.1, 13.89, 12.7], [10.59, 2.8, 11.3], [1.96, 1.87, 1.43], [7.38, 11.12, 4.41]]}}, "density": {"method": "The volume that VASP's r²SCAN+rVV10 gave after the learned potential's quench.", "known_error": "It was about 4% under the measured density in 32 chalcogenide glasses and films.", "g_per_cm3": 4.74}, "thermal_conductivity": {"method": "Calculated by the harmonic theory of Allen and Feldman, in r²SCAN+rVV10 without spin, by our plane-wave PAW DFT code. That relaxed the cell's atoms again at its volume, to 0.003 eV/Å, and found its force constants by perturbation theory, at 300 eV and Γ. They were interpolated to 4×4×4 wavevectors, with the long-ranged forces of the Born charges. A mode's diffusivity sums its couplings to the others by the heat flux, and we gave that sum's delta function a Gaussian's standard deviation of 0.38 meV, which is four spacings of the lower half of the modes. The modes have Bose–Einstein statistics, and the structure is frozen at every temperature. Anharmonicity, the long free paths of sound waves, any electrons' heat and a film's interfaces are left out.", "known_error": "It usually reads low, and it failed its check on changes. For about 35 chalcogenide glasses and films at room temperature, it gave a median of about 0.75 of the measured value, and 0.6 to 1.15 for eight in ten. Most bulk selenides read about 0.7, as did Ge₂Sb₂Te₅, the best-measured film, while one laboratory's films and two Te-rich glasses mostly read high. It followed the changes among bulk Ge–Ga–Se glasses, but among like tellurides it did worse than assuming none. Other temperatures are unchecked, and many such glasses soften or crystallise below 600 K.", "at_300_k_w_per_m_k": 0.163, "along_x_y_and_z_at_300_k_w_per_m_k": [0.176, 0.151, 0.163], "by_temperature_w_per_m_k": {"100 K": 0.148, "150 K": 0.157, "200 K": 0.16, "250 K": 0.162, "300 K": 0.163, "400 K": 0.165, "500 K": 0.165, "600 K": 0.165}}, "dielectric_response": {"method": "Perturbation theory in r²SCAN+rVV10 by our DFT code, on one shifted k-point, with the ions' part from the harmonic modes at Γ. One soft mode can dominate that part in a cell.", "known_error": "These weren't checked against measurements, and defect levels in a quenched cell's gap can inflate them. In 99 chalcogenide cells the electronic constant was a median 6% above that of a method in VASP, and the static one 9%. In this cell, the program warned that the k-points may be too few for this response.", "electronic_dielectric_constant": 9.42, "static_dielectric_constant": 14.5, "mean_born_charges_e": {"Ge": 2.31, "Se": -1.48, "Te": -0.57}}, "run_times": ["r²SCAN+rVV10 relaxation, perturbation theory with a field and Allen–Feldman sums in our DFT code (100 atoms): 1,113 s on 16 vCPUs (AMD EPYC)."]}